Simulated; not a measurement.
{"what": "The least recoil energy that knocks F off a surface, as in sputtering and in the ion step of plasma atomic layer etching", "surface": "bare Si(100), with buckled dimers (p(2×2)), then modified (added HF: 6 in the cell, or 5.1 per nm²)", "kick": "It's given to the F atom, along the outward normal.", "series": "Other records change the material, its ending, the modifier, its coverage, the kicked atoms or the angle.", "method": "Born–Oppenheimer molecular dynamics in plane-wave PAW DFT, with r²SCAN in VASP, a cutoff of 400 eV and no dipole correction. It has a shifted 2×2 mesh, Gaussian smearing of 0.08 eV, whose free energy it follows, and the PAW files F, H and Si.", "search": "The kicked atoms are given one common velocity, and the rest start still, at 0 K. Velocity Verlet moves them on VASP's forces, with no thermostat and a time step that keeps each move under about 0.1 Å. As bonds stretch, the electrons are solved again from spin-polarised starts, and a lower state is taken. A trial near the threshold then goes back to about where that state became the lower. The energy that it still gains is added to the outward motion of the kicked atoms and their ligands. A trial ends once the leading atom has turned back, or has come clear, with whatever it carries, by 2.5 Å more than the covalent radii's sum and at least 4 Å, or by 0.8 Å less once it's over the whole slab and pulled by under 0.2 eV/Å. One that does neither in 1.6 ps or 700 steps, or that nears the slab's next image, counts as not leaving. One that is clear counts as leaving if it has energy to spare. That is its kinetic energy along the normal, less the binding that remains and the numerical drift of the total energy, of which a hot molecule, or one with atoms that weren't kicked, is charged only its rise's share. The binding comes from the slab and the fragment calculated apart, each neutral and as it stands. Kicks are tried until one that takes it off and one that doesn't lie within 6%. That assumes that a stronger kick never does less, which can fail where the atom runs into others or can take them with it. Where that seemed likely, a weaker kick was tried too.", "limits": "This is one site and one direction, and counts only the first flight. What leaves is taken to be neutral, and the electrons stay in their lowest state that was found. Their total spin is free to change, which a real flight may be too quick for, and would then cost more. There are no vibrations, which would spread the threshold, and no spin–orbit coupling, which would lower it for a heavy open-shell atom. It isn't the ion energy at which sputtering begins, since an ion passes on only part of its energy, and that has to be turned outwards.", "check_against_measurements": "Three thresholds in r²SCAN were checked against electron-beam damage. A threshold's largest part is the energy to free an atom, which was checked by 24 elements' cohesive energies, without zero-point or spin–orbit terms. In r²SCAN those are a mean of 0.36 eV (6%) off, and the differences between elements 0.51 eV (25%), of which 94% have the right sign. The three thresholds meet the marks that were set beforehand, but those differences miss theirs, of 20%, so a comparison between elemental solids is rough. Its bonds to other elements weren't checked.", "slab": "F₆H₂₂Si₅₆, over 118 Å². The slab was cut from the bulk crystal, with 7 atomic layers and an H-capped back. The lowest 2 layers and their H are held. Of the surface before its modification: The p(2×2) buckling stands in for the real face's closely related c(4×2). The modified layer is the lowest, in r²SCAN+rVV10 in our DFT code, of those that learned potentials proposed after 9,414 trial structures. A plasma leaves a layer that is less ordered, and often thicker. Its lattice is r²SCAN+rVV10's, from our DFT code. Its free atoms were relaxed in r²SCAN in VASP, to a largest force of 0.03 eV/Å.", "threshold_in_r²SCAN": {"eV": 7.66, "between_eV": [7.349, 7.753], "found": "where the spare energy vanishes, by interpolation", "the_F_leaves_just_above_it_as": "F", "ratio_to_the_frozen_removal_energy": 1.23}, "the_kicked_atoms": {"about": "In r²SCAN, before the kick. Bonds are judged by distance, up to 1.25 times the covalent radii's sum, but none is counted between a compound's cations, and only one for an H on a non-metal. Bader's charges scatter by about 0.1 e between like atoms, and divide a bond between the host's own atoms unreliably.", "kicked_mass_Da": 19.0, "depth_of_the_F_under_the_highest_atom_Å": 0.0, "bonds_to_the_rest_Å": {"F–Si": [1.59]}, "Bader_charges_e": {"the_kicked_F": -0.84, "mean_of_the_atoms_that_hold_it": {"Si": 1.36}}, "the_slab's_gap_on_these_k_points_eV": 1.72}, "frozen_removal_energy": {"about": "The energy to take the kicked atoms far away with every atom frozen, theirs and the slab's, as single points on the r²SCAN structure. The slab and the free atoms are each neutral, and each the lowest that a few starting spins led to. The other methods start from r²SCAN's electronic states, and only rVV10 has long-range dispersion. Nothing relaxes, so it's more than a desorption energy.", "eV": {"r²SCAN": 6.22, "r²SCAN+rVV10": 6.27, "PBEsol": 6.54, "RPBE": 5.91, "HSE06": 6.09}, "the_methods": "agree that it costs energy", "spread_eV": 0.64, "spread_%_of_r²SCAN's": 10.2, "moments_in_r²SCAN_μB": {"free F": 1, "the slab that is left": 1.0}}, "trials_in_r²SCAN": [{"kick_eV": 7.349, "outcome": "F comes clear, but would fall back", "after_fs": 83, "steps_calculated": 62, "highest_rise_Å": 3.05, "kinetic_energy_along_the_normal_eV": 0.19, "binding_that_remains_eV": 0.6, "spare_eV": -0.47, "gained_by_changes_of_spin_state_eV": 0.04, "drift_of_the_total_energy_%_of_the_kick": 0.8}, {"kick_eV": 7.753, "outcome": "F leaves", "after_fs": 71, "steps_calculated": 54, "highest_rise_Å": 3.26, "kinetic_energy_along_the_normal_eV": 0.75, "binding_that_remains_eV": 0.57, "spare_eV": 0.15, "gained_by_changes_of_spin_state_eV": 0.03, "drift_of_the_total_energy_%_of_the_kick": 0.5}, {"kick_eV": 9.009, "outcome": "F leaves", "after_fs": 53, "steps_calculated": 40, "highest_rise_Å": 3.35, "kinetic_energy_along_the_normal_eV": 2.37, "binding_that_remains_eV": 0.54, "spare_eV": 1.79, "gained_by_changes_of_spin_state_eV": 0.05, "drift_of_the_total_energy_%_of_the_kick": 0.4}], "the_slowest_flight_that_left": {"about": "In r²SCAN, after the kick of 7.753 eV. The rise, the kinetic energy and the pull are along the normal, for the centre of mass of the kicked atoms with any ligands that hung on them, less any that have broken away. Their moment is that within the PAW spheres, which hold only part of it.", "columns": ["fs", "rise_Å", "kinetic_energy_eV", "the_cell's_potential_energy_eV", "pull_back_eV_per_Å", "moment_μB"], "rows": [[6.31, 0.54, 6.11, 1.58, 4.12, 0.0], [13.71, 1.06, 4.09, 3.29, 3.41, 0.0], [22.51, 1.57, 2.62, 4.5, 2.46, 0.0], [33.01, 2.05, 1.66, 5.41, 1.5, 0.4], [46.51, 2.55, 1.09, 6.13, 0.81, 0.49], [61.51, 3.01, 0.83, 6.36, 0.45, 0.53]], "hardest_pull_eV_per_Å": 4.12, "at_a_rise_of_Å": 0.54, "as_F_comes_clear": {"angle_from_the_normal_deg": 27, "kinetic_energy_of_its_sideways_motion_eV": 0.19, "kinetic_energy_of_the_slab_eV": 0.55, "largest_move_of_an_atom_of_the_slab_Å": 0.69}}, "least_energy_of_a_particle_that_could_give_the_kick": {"about": "By the kinematics of one elastic head-on collision, from the r²SCAN threshold. They hold only for one direct hit from behind the atom, as by an electron that has crossed a thin foil, and aren't thresholds for a plasma's ions.", "an_ion_eV": {"He": 13.3, "Ne": 7.66, "Ar": 8.76, "Kr": 12.7, "Xe": 17.3}, "an_electron_keV": 62.5}, "tests_of_the_method": {"The frozen removal energy in r²SCAN on a Γ-centred 3×3 mesh": {"eV": 6.22, "difference_eV": 0.0, "difference_%": 0.0}}, "structure": {"about": "In Å, with atoms counted from 0.", "cell": [[10.872, 0.0, 0.0], [0.0, 10.872, 0.0], [0.0, 0.0, 24.4]], "symbols": ["Si", "Si", "Si", "Si", "Si", "Si", "Si", "Si", "Si", "Si", "Si", "Si", "Si", "Si", "Si", "Si", "H", "H", "H", "H", "H", "H", "H", "H", "H", "H", "H", "H", "H", "H", "H", "H", "Si", "Si", "Si", "Si", "Si", "Si", "Si", "Si", "Si", "Si", "Si", "Si", "Si", "Si", "Si", "Si", "Si", "Si", "Si", "Si", "Si", "Si", "Si", "Si", "Si", "Si", "Si", "Si", "Si", "Si", "Si", "Si", "Si", "Si", "Si", "Si", "Si", "Si", "Si", "Si", "F", "H", "H", "F", "H", "H", "F", "H", "F", "F", "F", "H"], "positions": [[5.436, 5.436, 2.928], [8.154, 8.154, 2.928], [5.436, 0.0, 2.928], [8.154, 2.718, 2.928], [0.0, 5.436, 2.928], [2.718, 8.154, 2.928], [0.0, 0.0, 2.928], [2.718, 2.718, 2.928], [9.513, 6.795, 4.287], [1.359, 9.513, 4.287], [9.513, 1.359, 4.287], [1.359, 4.077, 4.287], [4.077, 6.795, 4.287], [6.795, 9.513, 4.287], [4.077, 1.359, 4.287], [6.795, 4.077, 4.287], [4.622, 4.638, 2.007], [6.25, 6.233, 2.007], [7.356, 7.339, 2.007], [8.951, 8.968, 2.007], [4.644, 10.056, 2.0], [6.227, 0.815, 2.0], [7.338, 1.927, 2.0], [8.969, 3.509, 2.0], [0.791, 6.251, 2.0], [10.08, 4.62, 2.0], [3.533, 8.945, 2.0], [1.903, 7.362, 2.0], [0.814, 0.798, 2.007], [10.057, 10.074, 2.007], [1.92, 1.904, 2.007], [3.515, 3.532, 2.007], [8.168, 5.434, 5.639], [0.02, 8.149, 5.647], [8.151, 0.016, 5.644], [10.851, 2.724, 5.644], [2.705, 5.438, 5.64], [5.431, 8.171, 5.639], [2.72, 10.855, 5.645], [5.439, 2.701, 5.644], [1.365, 6.792, 7.038], [4.078, 9.512, 7.037], [1.331, 1.333, 6.965], [4.05, 4.054, 6.963], [6.816, 6.819, 6.956], [9.54, 9.541, 6.968], [6.796, 1.358, 7.038], [9.507, 4.079, 7.037], [0.012, 5.425, 8.412], [2.757, 8.119, 8.417], [-0.007, 0.009, 8.375], [2.663, 2.68, 8.3], [5.434, 5.44, 8.235], [8.196, 8.196, 8.293], [5.44, 10.866, 8.419], [8.124, 2.745, 8.416], [4.159, 6.711, 9.728], [6.814, 9.433, 9.731], [4.069, 1.44, 9.708], [6.71, 4.151, 9.711], [9.443, 6.799, 9.706], [1.363, 9.508, 9.722], [9.53, 1.395, 9.746], [1.408, 4.043, 9.739], [3.229, 4.929, 10.94], [5.942, 7.622, 10.961], [2.843, -0.071, 10.996], [4.925, 3.251, 10.943], [7.636, 5.925, 10.936], [10.988, 7.986, 10.999], [7.99, 11.017, 11.0], [-0.146, 2.912, 11.08], [12.038, 6.903, 11.57], [5.614, 7.952, 12.37], [5.246, 2.93, 12.355], [8.588, 10.461, 12.368], [0.416, 2.303, 12.302], [-1.141, 3.938, 11.499], [6.882, 12.071, 11.518], [8.009, 5.559, 12.329], [3.881, -1.082, 11.697], [10.383, 8.622, 12.329], [2.109, 0.625, 12.235], [2.924, 5.25, 12.356]], "held_atoms": [0, 1, 2, 3, 4, 5, 6, 7, 8, 9, 10, 11, 12, 13, 14, 15, 16, 17, 18, 19, 20, 21, 22, 23, 24, 25, 26, 27, 28, 29, 30, 31], "kicked_atoms": [75], "direction_of_the_kick": [0, 0, 1], "moves_of_over_0.2_Å_by_the_end_of_the_trial_at_7.753_eV": {"Si 57": [0.13, 0.04, 0.25], "Si 62": [-0.02, -0.13, 0.25], "Si 70": [0.16, -0.16, 0.65], "F 75": [-0.61, 0.55, 3.26], "H 76": [0.1, 0.18, 0.06], "F 78": [0.11, -0.09, 0.35]}}, "run_times": ["r²SCAN relaxation in VASP (84 atoms): 309 s on 32 vCPUs (Intel Xeon).", "single point in VASP (r²SCAN), 7 runs (83 to 84 atoms): 64 to 475 s each on 32 vCPUs (AMD EPYC, Intel Xeon).", "single points of a free atom or molecule in VASP, in several spin states (r²SCAN) (1 atoms): 45 s on 16 vCPUs (AMD EPYC).", "a leg of a r²SCAN trajectory in VASP, 5 runs (84 atoms): 2,003 to 4,666 s each on 32 vCPUs (AMD EPYC, Intel Xeon).", "single points in VASP (r²SCAN, r²SCAN+rVV10, PBEsol, RPBE), 2 runs (83 to 84 atoms): 125 to 250 s each on 32 vCPUs (AMD EPYC, Intel Xeon).", "single points of a free atom or molecule in VASP, in several spin states (r²SCAN, r²SCAN+rVV10, PBEsol, RPBE) (1 atoms): 59 s on 16 vCPUs (AMD EPYC).", "r²SCAN single point in VASP, with Bader's charges by critic2 (84 atoms): 84 s on 32 vCPUs (AMD EPYC).", "single points in VASP (r²SCAN, HSE06), 2 runs (83 to 84 atoms): 547 to 1,160 s each on 32 vCPUs (Intel Xeon).", "single points of a free atom or molecule in VASP, in several spin states (r²SCAN, HSE06) (1 atoms): 47 s on 16 vCPUs (AMD EPYC)."]}